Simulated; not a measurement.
{"formula": "La5Sn2Bi", "space_group": "I4/mcm", "property": "Mössbauer parameters", "of": {"nucleus": "119Sn"}, "method": {"name": "r²SCAN", "program": "dft", "known_error": "In our tests its isomer shifts missed 27 measured ones by 0.12 mm/s on average, and its splittings were typically a quarter off, and too large for tin(II)."}, "notes": ["The parameters are for atoms at rest. Velocities are for the γ ray of 23.87 keV. The splitting has the sign of eQVzz, for the excited level's tabulated quadrupole moment Q of −132 mb (Stone, IAEA, INDC(NDS)-0833, 2021).", "The hyperfine field rests on the calculated magnetic order, leaves out its orbital and dipolar parts, and isn't given as a value. At Sb in Pd₂MnSb it was 15% too large (Phys. Rev. C 13, OSTI 7362589).", "The isomer shift is against CaSnO₃ or SnO₂, from the density at the nucleus by a straight line that is fitted to the measured shifts of 27 sites. How well it ranks similar crystals hasn't been tested.", "Spin–orbit coupling is left out, which can move the gradients at and beside Sn and Bi. In our tests it moved some heavy elements' by next to nothing, and Bi's in Bi₂Se₃ by over half.", "The gradients are those of the magnetic state, whose order, uneven filling of the orbitals or slight distortion can give a site a gradient or an asymmetry that the structure's symmetry forbids.", "Where the asymmetry is near 1, the signs and Vzz's axis say little.", "The remaining notes are on the crystal's structure and ground state.", "r²SCAN can give a metal moments that are too large, or that the real one lacks, and can choose the wrong order."], "values": {"sites": {"Sn": {"isomer_shift_mm_per_s": 1.93, "quadrupole_splitting_mm_per_s": -0.97, "Vzz_1e21_V_per_m2": 10.4, "asymmetry": 0.92, "Vzz_axis": "at right angles to c (towards a neighbouring Sn)", "contact_hyperfine_field_T": null}}}, "structure": {"cell": {"a": 8.633, "c": 14.689}, "sites": [["La", "4c", 0, 0, 0], ["La", "16l", 0.1592, 0.6592, 0.1472], ["Sn", "8h", 0.3597, 0.8597, 0], ["Bi", "4a", 0, 0, 0.25]], "relaxed_in": "r²SCAN", "starting_structure": "a calculated one from the Alexandria database"}, "ground_state": {"method": "r²SCAN", "program": "dft", "energy_above_hull_meV_per_atom": 24, "magnetic_order": "ferromagnetic"}, "notes_on_the_results": {"notes": ["At Sn the calculation gives a contact hyperfine field of −2.8 T, counted as positive along the crystal's net spin moment.", "By Löwdin's projections, Sn's valence shell holds 1.37 s and 3.04 p electrons, of which the p orbital along the axis of Vzz holds 0.90 electrons, and the two across it 1.07 each on average. These counts move charge from anions to cations, so they compare only between sites with like neighbours, and to about 0.03 electron. In our tests an imbalance of under 0.2 electron followed the gradient poorly. In a few test crystals an s electron was worth about +3.6 mm/s of shift, and a p electron −0.4."]}, "run_times": {"this_property": ["r²SCAN single point with electric field gradients, 2 runs (16 atoms, spin-polarised): 51 s (200 k-points) and 89 s (432 k-points) on 16 vCPUs (AMD EPYC).", "r²SCAN single point (16 atoms, 200 k-points, spin-polarised): 74 s on 16 vCPUs (AMD EPYC).", "Together these used 57 vCPU-minutes."]}}